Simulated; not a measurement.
{"formula": "C6H12N6O10Zn", "space_group": "P-1", "property": "Bader charges", "method": {"name": "r²SCAN+rVV10, with Bader's analysis of the density", "program": "our DFT code", "known_error": "In our tests on over 100 crystals, our DFT code's and VASP's mean charges of an element differed by 0.01 e in the median, and by about 0.3 e at most, in perchlorates, where our DFT code's match a calculation with all the electrons."}, "notes": ["Sites are numbered by element in the order of the structure's list, and are given only where an element's atoms differ by 0.05 e or more.", "A Bader charge is not an oxidation state: in a salt it's usually smaller, and in an alloy it also counts how the atoms share the space.", "Our own script averages the atoms' charges, and gives any maximum of the density on a bond between two like atoms of a non-metal or metalloid to those atoms.", "The remaining notes are on the crystal's structure and ground state.", "The gap in r²SCAN+rVV10 is typically 20 to 30% too narrow, by our tests."], "structure": {"cell": {"a": 6.146, "b": 7.479, "c": 7.887, "alpha": 103.77, "beta": 101.89, "gamma": 109.22}, "sites": [["Zn", "1a", 0, 0, 0], ["C", "2i", 0.3542, 0.1209, 0.3652], ["C", "2i", 0.395, 0.7661, 0.3058], ["C", "2i", 0.4908, 0.0924, 0.5153], ["O", "2i", 0.0479, 0.2301, 0.5764], ["O", "2i", 0.1608, 0.8769, 0.809], ["O", "2i", 0.2284, 0.5105, 0.8058], ["O", "2i", 0.2403, 0.5061, 0.5315], ["O", "2i", 0.2494, 0.2973, 0.0436], ["N", "2i", 0.1714, 0.4149, 0.6354], ["N", "2i", 0.2496, 0.9795, 0.2044], ["N", "2i", 0.2719, 0.8014, 0.1707], ["H", "2i", 0.0855, 0.8408, 0.6769], ["H", "2i", 0.1799, 0.7572, 0.8259], ["H", "2i", 0.2134, 0.3605, 0.9514], ["H", "2i", 0.3278, 0.2589, 0.3769], ["H", "2i", 0.3998, 0.6183, 0.2725], ["H", "2i", 0.4198, 0.3205, 0.0686]], "relaxed_in": "r²SCAN+rVV10", "starting_structure": "a measured one from the Crystallography Open Database"}, "values": {"mean_charges_e": {"Zn": 1.4, "C": 0.44, "O": -0.84, "N": -0.21, "H": 0.47}, "charges_of_unlike_sites_e": {"C1": 0.64, "C2": 0.65, "C3": 0.03, "O1": -0.56, "O2": -1.23, "O3": -0.62, "O4": -0.55, "O5": -1.24, "N1": 0.88, "N2": -0.81, "N3": -0.7, "H1": 0.63, "H2": 0.63, "H3": 0.64, "H4": 0.16, "H5": 0.13, "H6": 0.62}, "mean_basin_volumes_Å3": {"Zn": 9.0, "C": 8.6, "O": 15.8, "N": 10.4, "H": 2.9}}, "ground_state": {"method": "r²SCAN+rVV10", "program": "our DFT code", "energy_above_hull_meV_per_atom": 422, "magnetic_order": "none"}, "notes_on_the_results": {"notes": ["The remaining notes are on the crystal's structure and ground state.", "Its volume ends 6% smaller than in the measured structure from which it began. The calculation leaves out thermal and zero-point expansion."]}, "run_times": {"this_property": ["Our DFT code, r²SCAN+rVV10 single point with Bader charges (35 atoms, 150 k-points): 24 s on 16 vCPUs (AMD EPYC)."]}}